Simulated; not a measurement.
{"property": "XPS core-level shifts at a defect", "host": "crystalline InGaZnO₄, with Ga and Zn ordered in rows", "formula": "InGaZnO4", "space_group": "P2/m", "defect": "Se on a site of O", "symbol": "Se_O(+2)", "charge": 2, "series": ["Core-level shifts of Se in crystalline InGaZnO₄, with Ga and Zn ordered in rows", "Core-level shifts of the host's atoms around a guest on a site of O in crystalline InGaZnO₄, with Ga and Zn ordered in rows"], "method": "Every value is calculated by DFT, and not measured, in the plane-wave PAW program VASP 6.6.1. The cell has 168 sites, on a lattice from r²SCAN in our DFT code, with one mean-value k-point, a cutoff of 410 eV, a finer grid for the density than usual and the PAW files Ga_d_GW, In_d, O, Se_GW and Zn. The start is the lowest state of this charge in an earlier search of many sites, shapes and spins, in r²SCAN and HSE06. Its relaxation is in the meta-GGA r²SCAN, as a closed shell. That state's bonds, charges and core levels are used to choose at most three atoms, within 5.5 Å of the defect. On that structure, r²SCAN, the screened hybrid HSE06 and the GGA PBEsol give each one's binding energy as the difference of two total energies (ΔSCF), without and with a whole core hole. Its electron leaves the cell, the valence electrons relax, and the atoms and the other core electrons are held. The hole has no spin, and there is no spin–orbit coupling. Such an energy holds a constant of the PAW file, so only its shift is given, from a reference in the same supercell. Our own code aligns each cell with the perfect one by its far atoms' core levels, and takes out the potential of a charged defect's images, as Kumagai and Oba's point charges (Phys. Rev. B 89, 195205) in the crystal's calculated static permittivity. Bader charges are from critic2, with the smooth valence density summed in the whole density's basins, so they can differ from all-electron ones. The warm-ups start from neutral atoms' density, which in a charged cell draws a harmless warning from VASP's mixer (BRMIX).", "definitions": "A positive shift is to a higher binding energy. It's that between two peaks of one sample, with one Fermi level, in the limit of few defects. A defect that moves the Fermi level also moves all the peaks together, which isn't counted. A charged defect's own potential is counted, with no screening by free carriers or by a nearby defect of the other sign. The initial-state part is from the Kohn–Sham core level in the ground state, and the screening part is the rest, which is negative where the electrons screen the hole better than at the reference. The final state is the one that an SCF with a closed shell reached, and there are no satellites, widths or intensities. Few atoms lie beside a dilute defect, so a shift doesn't show that its peak could be seen. A small v is a vacancy.", "lab_check": "This method missed its lab check, whose mark was a mean miss of 25%. On 36 shifts of a host's atom with one or two known bonds changed, r²SCAN's mean miss was 0.63 eV, or 56% of the measured shifts' mean size (59% in HSE06 and 52% in PBEsol). Of the 34 that were measured at 0.3 eV or more, it gave 33 the right sign and 1 almost no shift, but it gave the smaller shift of Si–H in silicon the wrong sign. All are lines of O, C, Si, Ge or As, so no metal's line was checked, and none was measured at a lone defect in a bulk crystal. They are of the same bond at a surface, at an interface or in a film, where its strain, screening and charge differ. Our shift was too large in 13 of the 14 where our defect was charged (mostly O–H), and too small in 15 of the 22 where it was neutral. On 6 shifts between two forms of a guest, mostly in heavily doped or implanted samples, r²SCAN's mean miss was 2.55 eV (89%), with every sign right. Most of that miss is from two shifts in SiO₂ between forms of opposite charge, which it made about 2.5 times too large.", "known_error": "In our tests in r²SCAN, a cell about twice as large moved 35 shifts at 16 charged defects by a mean 0.02 eV (1.5% of their mean size) and at most 0.08, and 12 shifts at 6 neutral ones by a mean 0.04 eV (6%) and at most 0.15, at a deep defect in silicon. A cutoff of 600 eV with harder PAW files for the light elements moved 20 shifts by a mean 0.01 eV (0.7%). Like atoms' core levels in the perfect cells differ by up to 0.04 eV, and mostly by under 0.01, so a shift of under 0.1 eV means little. Searching 47 defects again, with three times the random moves, found a state that was over 0.1 eV lower at 5 of their 154 stable charges (3%), all in oxides.", "lines": [{"line": "Se 3d", "atom": "Se1", "which": "the defect's own Se", "neighbours_in_r²SCAN": "1 O at 1.84 Å, 1 Zn at 2.32 Å and 2 Ga at 2.41 to 2.42 Å", "Bader_charge_in_r²SCAN_e": 0.01, "against": "the line of Se_O(0) in the same crystal", "shift_eV": {"r²SCAN": 2.85, "HSE06": 2.99, "PBEsol": 2.63}, "agreement_between_methods": "The three methods agree on the sign. They span 0.36 eV, or 13% of their mean size.", "parts_in_r²SCAN_eV": {"initial_state": 2.83, "screening": 0.02}, "alignment_and_images_included_in_r²SCAN_eV": 0.55, "reference_sites_in_r²SCAN": [{"neighbours": "1 Ga at 2.30 Å, 3 In at 2.52 to 2.53 Å and 2 O at 2.97 to 2.98 Å", "Bader_charge_e": -0.83}]}, {"line": "O 1s", "atom": "O2", "which": "the O whose bonds the defect changes most, or one of several such, which is on or near a site of its own, 1.8 Å from the nearest part of the defect", "neighbours_in_r²SCAN": "1 Se at 1.84 Å and 2 In at 2.16 to 2.48 Å", "Bader_charge_in_r²SCAN_e": -1.12, "against": "the line of O on the same kind of site in the perfect crystal", "shift_eV": {"r²SCAN": 1.83, "HSE06": 1.92, "PBEsol": 1.65}, "shift_from_the_mean_line_of_all_its_sites_eV": {"r²SCAN": 1.59, "HSE06": 1.69, "PBEsol": 1.42}, "agreement_between_methods": "The three methods agree on the sign. They span 0.27 eV, or 15% of their mean size.", "parts_in_r²SCAN_eV": {"initial_state": 2.06, "screening": -0.23}, "alignment_and_images_included_in_r²SCAN_eV": 0.61, "reference_sites_in_r²SCAN": [{"share": 0.25, "neighbours": "2 Ga at 1.88 to 2.15 Å and 2 Zn at 1.97 to 1.98 Å", "Bader_charge_e": -1.3, "shift_from_the_mean_eV": 0.07}, {"share": 0.25, "neighbours": "2 Ga at 1.89 to 1.90 Å and 2 Zn at 1.99 to 2.34 Å", "Bader_charge_e": -1.3, "shift_from_the_mean_eV": 0.27}, {"is_this_atom's": true, "share": 0.25, "neighbours": "1 Zn at 1.98 Å and 3 In at 2.15 to 2.17 Å", "Bader_charge_e": -1.28, "shift_from_the_mean_eV": -0.24}, {"share": 0.25, "neighbours": "1 Ga at 1.94 Å and 3 In at 2.21 to 2.23 Å", "Bader_charge_e": -1.3, "shift_from_the_mean_eV": -0.1}]}, {"line": "Zn 2p", "atom": "Zn3", "which": "the Zn whose bonds the defect changes most, or one of several such, which is on or near a site of its own, 2.3 Å from the nearest part of the defect", "neighbours_in_r²SCAN": "3 O at 1.84 to 2.01 Å and 1 Se at 2.32 Å", "Bader_charge_in_r²SCAN_e": 1.19, "against": "the line of Zn in the perfect crystal", "shift_eV": {"r²SCAN": 1.22, "HSE06": 1.23, "PBEsol": 1.18}, "agreement_between_methods": "The three methods agree on the sign. They span 0.05 eV, or 4% of their mean size.", "parts_in_r²SCAN_eV": {"initial_state": 1.87, "screening": -0.65}, "alignment_and_images_included_in_r²SCAN_eV": 0.6, "reference_sites_in_r²SCAN": [{"neighbours": "5 O at 1.97 to 2.34 Å", "Bader_charge_e": 1.33}]}], "structure_in_r²SCAN": {"shape": "One Se lies 0.72 Å from a 4-fold site of O, with 1 O at 1.84 Å, 1 Zn at 2.32 Å and 2 Ga at 2.41 to 2.42 Å. Of the host's other atoms, these have drawn apart: O–Zn from 1.98 to 2.67 Å. The site of O that holds Se is of kind 2 of 4, which has 2 Ga at 1.90 Å and 2 Zn at 1.99 to 2.34 Å in the perfect crystal.", "largest_force_eV_per_Å": 0.03, "triplet_above_the_closed_shell_at_this_structure_and_k_point_eV": 2.49, "nearest_and_most_shifted_atoms": {"columns": "atom, x, y and z (Å from the defect's middle), Bader charge (e), and initial-state shift (eV; Ga 2p, In 3d, O 1s, Se 3d and Zn 2p) from its own site in the perfect crystal, or for one of the defect's own atoms from its reference", "rows": ["Se1 0.000 0.000 0.000 +0.01 +2.83", "O2 0.776 0.447 -1.607 -1.12 +2.06", "Zn3 1.873 1.164 0.713 +1.19 +1.87", "Ga4 -2.253 0.861 0.086 +1.79 +1.00", "Ga5 -0.417 -2.381 0.107 +1.79 +1.00", "O6 -0.494 -2.241 -1.798 -1.30 +0.47", "O7 -2.181 0.730 -1.820 -1.30 +0.48", "Zn8 -0.348 -0.182 2.947 +1.29 +1.27", "O9 -0.449 -2.027 2.281 -1.28 +0.86", "O10 -1.994 0.671 2.291 -1.28 +0.87", "O11 1.418 0.858 2.646 -1.30 +1.30", "O12 3.106 -0.195 0.435 -1.28 +0.47", "O13 1.367 2.834 0.115 -1.27 +0.52", "In14 -0.544 -0.278 -3.155 +1.94 +0.76", "O15 1.215 -3.181 0.462 -1.29 +0.59", "O16 -2.173 2.679 0.448 -1.29 +0.66", "In17 1.197 2.714 -2.628 +1.94 +0.93", "O18 2.744 1.633 -3.627 -1.26 +0.94"]}, "references": {"Se_O(0)": "One Se lies on a 4-fold site of O, with 1 Ga at 2.30 Å, 3 In at 2.52 to 2.53 Å and 2 O at 2.97 to 2.98 Å. The site of O that holds Se is of kind 4 of 4, which has 1 Ga at 1.94 Å and 3 In at 2.21 to 2.23 Å in the perfect crystal."}, "primitive_cell_Å": ["6.6346 0.0248 0.0275", "-1.6479 2.8543 0.0000", "1.6985 0.9806 8.6074"], "supercell_matrix": [[-2, -3, 1], [0, 3, -1], [-1, -3, -1]], "nearest_image_Å": 13.2}, "run_times": ["r²SCAN relaxation in VASP, with core levels and a triplet's single point, 2 runs (168 atoms): 3,029 to 8,753 s each on 16 vCPUs (AMD EPYC).", "r²SCAN relaxation of the perfect cell in VASP, with core levels (168 atoms): 1,183 s on 16 vCPUs (AMD EPYC).", "r²SCAN single point in VASP, and its Bader charges in critic2, 3 runs (168 atoms): 760 to 2,134 s each on 16 vCPUs (AMD EPYC, Intel Xeon).", "r²SCAN single points without a core hole and with each, in VASP, from a semilocal warm-up, 4 runs (168 atoms): 1,094 to 3,723 s each on 16 vCPUs (AMD EPYC, Intel Xeon).", "HSE06 single point without a core hole, in VASP, from a semilocal warm-up, 3 runs (168 atoms): 2,629 to 4,129 s each on 16 vCPUs (AMD EPYC, Intel Xeon).", "HSE06 single point with a core hole, in VASP, from a semilocal warm-up, 9 runs (168 atoms): 2,747 to 5,938 s each on 16 vCPUs (AMD EPYC, Intel Xeon).", "PBEsol single points without a core hole and with each, in VASP, from a semilocal warm-up, 4 runs (168 atoms): 739 to 3,202 s each on 16 vCPUs (AMD EPYC).", "PBEsol single point without a core hole, in VASP, from a semilocal warm-up (168 atoms): 293 s on 16 vCPUs (AMD EPYC)."]}